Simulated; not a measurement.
{"material": "amorphous C₄₃Si₃₉N₁₈ at 2.708 g/cm³", "family": "covalent amorphous films", "design": {"base": "C", "second": "N", "second_percent": 18, "third": "Si", "third_percent": 39, "fourth": null, "fourth_percent": 0, "packing": 96}, "nominal_atomic_percent": {"C": 43.0, "N": 18.0, "Si": 39.0}, "method": "One cell of this glass, which learned potentials quenched from the melt and DFT then relaxed. One cell's values scatter about the glass's. Springs hindered gas molecules from forming while it was hot, and where there is Si they also hinder any O from bonding to C or H. The density is an input. So fast a quench leaves far more dangling bonds than a real film has, and the composition may really crystallise or unmix. VASP then calculated the cells in r²SCAN+rVV10 at one k-point, without spin. A cell counts as relaxed if no force is over 0.15 eV/Å. A learned potential proposes how the ions follow a strain or a field, and directions in which it slides are pinned. That can leave one cell's modulus a fifth too high. The moduli are Voigt's averages, an upper bound. Neighbours are counted within 0.4 Å of the sum of their covalent radii but not across four-membered rings, and their means are over the atoms other than hydrogen. The mean bond length averages each kind of bond's median, and leaves out bonds to hydrogen. The formation energy is from the elements' crystals and molecules, whose runs had their own cutoff and k-meshes, with no correction. The electrons' responses are plain r²SCAN's. The spectrum is of independent electrons on a finer mesh, with the empty bands raised by HSE06's shift. The index is at 633 nm, from ε∞ in a finite field, with that spectrum's dispersion. A defect's absorption can pull a cell's index below √ε∞.", "check_against_measurements": {"summary": "Against measurements on deposited films, at their measured densities, this method's mean error, and its root-mean-square error in a change, were: Young's modulus 15% high and 31% (9 cases, and 4 with no value); index 31% high and 76% (10 cases, and 7 with no value); dielectric constant κ 4% low and 23% (13 cases, and 1 with no value). Over amorphous materials of all sorts, they were 1% high and 2% for 50 bond lengths, and 1% high and 13% for 53 coordination numbers. The index did no better than predicting no change. No formation energy or thermal conductivity was compared.", "properties": {"Young's modulus": {"bar": "missed, with an error in a change of 31%, against a bar of 22% and 143% for predicting no change", "least_change_taken_as_resolved": "37%"}, "dielectric constant κ": {"bar": "missed, with an error in a change of 23%, against a bar of 15% and 40% for predicting no change", "least_change_taken_as_resolved": "27%"}, "mean bond length": {"bar": "missed, with an error in a change of 2.7% among films, against a bar of 2% and 22% for predicting no change", "least_change_taken_as_resolved": "4%"}, "mean coordination number": {"bar": "missed, with an error in a change of 13% (15% among films), against a bar of 10% and 69% for predicting no change", "least_change_taken_as_resolved": "17%"}}, "failed": {"refractive index": "an error in a change of 76%, against a bar of 3.5% and 18% for predicting no change"}}, "atoms_in_the_cell": {"C": 43, "N": 18, "Si": 39}, "density_g_per_cm3": 2.708, "youngs_modulus_gpa": 237.176, "mean_coordination": 3.52, "mean_bond_length_angstrom": 1.791, "formation_energy_ev_per_atom": 0.014, "pressure_gpa": -0.355, "bulk_modulus_gpa": 161.919, "shear_modulus_gpa": 94.427, "failures": [], "structure_from_the_learned_potential": {"cubic_cell_side_angstrom": 10.455, "positions_angstrom": {"C": [[5.791, 2.109, 3.719], [6.651, 2.144, 4.918], [1.745, 6.717, 3.577], [3.13, 6.891, 10.007], [8.188, 10.365, 4.872], [5.722, 10.299, 1.106], [4.992, 9.872, 2.228], [3.467, 7.239, 8.789], [5.641, 2.879, 1.38], [6.633, 5.185, 3.809], [3.946, 9.747, 9.3], [3.356, 4.942, 5.228], [1.994, 2.411, 5.266], [6.635, 7.438, 0.011], [9.862, 2.473, 4.663], [0.28, 4.775, 1.427], [5.11, 9.385, 8.929], [2.055, 7.823, 2.605], [6.159, 7.096, 1.237], [6.798, 6.126, 7.277], [3.515, 2.217, 5.421], [7.118, 4.37, 9.959], [3.699, 7.386, 7.494], [6.622, 4.09, 0.972], [10.074, 3.105, 8.918], [7.804, 1.789, 2.316], [7.317, 4.972, 6.437], [0.813, 6.662, 6.729], [4.267, 3.763, 5.765], [6.36, 2.179, 2.489], [0.592, 6.727, 10.448], [0.987, 5.354, 0.296], [7.188, 2.062, 8.003], [10.177, 7.04, 9.454], [5.192, 10.161, 6.304], [7.694, 1.018, 7.505], [6.303, 7.149, 6.523], [3.99, 10.384, 3.09], [8.649, 4.899, 6.159], [9.222, 5.971, 8.939], [10.438, 3.502, 7.669], [9.55, 4.19, 1.146], [7.879, 4.507, 3.563]], "N": [[10.075, 1.021, 0.786], [3.709, 2.037, 8.02], [1.496, 9.396, 0.51], [9.309, 9.098, 7.49], [2.104, 8.892, 5.206], [7.156, 8.06, 3.608], [4.145, 5.26, 2.239], [1.758, 1.197, 9.557], [2.827, 4.755, 8.089], [3.059, 2.858, 2.863], [7.985, 10.151, 10.03], [1.211, 0.15, 3.117], [0.451, 0.447, 5.994], [9.218, 9.562, 2.145], [3.243, 3.624, 0.019], [1.478, 9.253, 8.082], [4.8, 7.309, 3.892], [9.876, 8.389, 4.751]], "Si": [[6.135, 3.926, 5.27], [2.649, 5.954, 6.818], [6.124, 3.165, 8.921], [6.728, 0.512, 5.885], [0.209, 8.09, 8.012], [0.383, 10.18, 1.649], [6.349, 6.904, 4.641], [9.362, 4.307, 4.545], [2.239, 3.802, 4.106], [9.072, 4.337, 9.864], [8.11, 3.609, 2.017], [3.255, 2.036, 9.693], [5.875, 5.429, 2.044], [0.054, 1.446, 9.635], [8.298, 1.622, 4.171], [5.14, 8.538, 7.122], [2.489, 9.38, 3.526], [3.572, 6.101, 3.719], [1.921, 7.738, 0.797], [0.701, 5.192, 3.235], [0.839, 1.282, 4.305], [4.028, 1.677, 3.709], [0.426, 2.344, 6.283], [7.288, 6.126, 9.169], [9.972, 5.373, 7.296], [8.607, 8.977, 3.667], [4.124, 3.651, 7.643], [2.551, 5.065, 9.824], [5.284, 1.486, 0.177], [3.908, 3.649, 1.626], [3.819, 0.887, 6.714], [8.888, 10.444, 8.575], [1.951, 9.979, 6.553], [5.672, 8.207, 2.669], [9.534, 9.695, 5.878], [2.13, 9.986, 9.499], [8.486, 0.396, 1.165], [0.94, 7.575, 5.052], [6.494, 9.304, 10.234]]}}, "structure_relaxed_by_dft": {"cubic_cell_side_angstrom": 10.455, "positions_angstrom": {"C": [[5.787, 2.132, 3.725], [6.668, 2.128, 4.939], [1.796, 6.72, 3.582], [3.112, 6.892, 10.038], [8.181, 10.345, 4.864], [5.777, 10.325, 1.136], [4.978, 9.871, 2.228], [3.471, 7.258, 8.84], [5.626, 2.882, 1.381], [6.672, 5.22, 3.757], [3.928, 9.732, 9.268], [3.353, 4.942, 5.259], [2.001, 2.4, 5.284], [6.662, 7.419, 10.417], [9.865, 2.464, 4.649], [0.282, 4.808, 1.497], [5.123, 9.418, 8.979], [1.978, 7.867, 2.604], [6.167, 7.106, 1.204], [6.788, 6.096, 7.276], [3.535, 2.212, 5.429], [7.148, 4.339, 9.943], [3.718, 7.384, 7.537], [6.602, 4.09, 0.961], [10.057, 3.099, 8.91], [7.804, 1.811, 2.324], [7.311, 4.945, 6.433], [0.818, 6.676, 6.745], [4.268, 3.748, 5.765], [6.348, 2.183, 2.494], [0.564, 6.718, 10.451], [0.963, 5.337, 0.3], [7.184, 2.072, 7.971], [10.158, 7.049, 9.455], [5.215, 10.136, 6.344], [7.735, 1.033, 7.52], [6.342, 7.145, 6.509], [3.983, 10.431, 3.068], [8.649, 4.891, 6.163], [9.22, 5.976, 8.921], [10.431, 3.482, 7.652], [9.55, 4.258, 1.169], [7.893, 4.498, 3.558]], "N": [[10.06, 1.017, 0.776], [3.742, 2.027, 8.038], [1.447, 9.389, 0.47], [9.286, 9.091, 7.477], [2.11, 8.901, 5.197], [7.167, 8.046, 3.576], [4.139, 5.267, 2.24], [1.745, 1.203, 9.527], [2.848, 4.738, 8.107], [3.031, 2.902, 2.89], [7.978, 10.154, 10.028], [1.22, 0.179, 3.086], [0.445, 0.432, 5.982], [9.206, 9.581, 2.159], [3.243, 3.594, 0.032], [1.458, 9.266, 8.055], [4.819, 7.294, 3.884], [9.877, 8.374, 4.746]], "Si": [[6.133, 3.89, 5.282], [2.639, 5.96, 6.838], [6.126, 3.154, 8.945], [6.728, 0.497, 5.866], [0.202, 8.082, 8.011], [0.371, 10.161, 1.647], [6.37, 6.904, 4.627], [9.374, 4.287, 4.572], [2.22, 3.814, 4.161], [9.117, 4.356, 9.857], [8.095, 3.619, 1.998], [3.243, 2.019, 9.699], [5.868, 5.451, 2.007], [0.035, 1.438, 9.626], [8.301, 1.606, 4.18], [5.155, 8.498, 7.105], [2.49, 9.393, 3.507], [3.584, 6.095, 3.735], [1.873, 7.742, 0.823], [0.7, 5.218, 3.289], [0.848, 1.313, 4.263], [4.022, 1.71, 3.69], [0.42, 2.302, 6.295], [7.29, 6.096, 9.151], [9.967, 5.381, 7.29], [8.609, 8.961, 3.665], [4.143, 3.649, 7.651], [2.55, 5.051, 9.843], [5.314, 1.475, 0.192], [3.901, 3.659, 1.649], [3.837, 0.887, 6.717], [8.897, 10.421, 8.578], [1.944, 9.982, 6.53], [5.662, 8.21, 2.641], [9.532, 9.687, 5.864], [2.091, 9.981, 9.475], [8.462, 0.402, 1.174], [0.953, 7.572, 5.038], [6.51, 9.276, 10.266]]}}, "run_times": ["melt and quenches on learned NEPs in LAMMPS, and an anneal on PET-MAD-S 1.6, 6 runs (100 atoms): 4,548 to 4,763 s each on 4 vCPUs (AMD EPYC).", "r²SCAN+rVV10 relaxation in VASP, 6 runs (100 atoms): 381 to 805 s each on 16 vCPUs (AMD EPYC).", "r²SCAN response to a field in VASP, 4 runs (100 atoms): 1,232 to 2,646 s each on 16 vCPUs (AMD EPYC).", "r²SCAN+rVV10 force constants in VASP, 4 runs (100 atoms): 436 to 599 s each on 16 vCPUs (AMD EPYC, Intel Xeon).", "r²SCAN+rVV10 elastic constants in VASP, 6 runs (100 atoms): 691 to 897 s each on 16 vCPUs (AMD EPYC, Intel Xeon).", "HSE06 levels in VASP, 4 runs (100 atoms): 82 to 111 s each on 16 vCPUs (AMD EPYC, Intel Xeon).", "r²SCAN optical spectrum in VASP, 4 runs (100 atoms): 312 to 583 s each on 16 vCPUs (AMD EPYC, Intel Xeon)."]}